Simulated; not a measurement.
{"formula": "ZrV14W", "space_group": "Cmmm", "property": "relaxed structure and formation energy", "method": {"name": "r²SCAN", "program": "dft", "known_error": "On magnetic metals in our tests, it missed measured formation enthalpies by 0.08 eV per atom and volumes by 2% on average. Its competing phases and elements may have used any of our builds. Put on one zero, their energies agreed within 0.13 meV per atom in nine of ten, but about one magnetic run in fifty ended in another state."}, "notes": ["A learned potential took the relaxation's first steps, and DFT finished it. No distortion of lower symmetry was looked for, except any that an order of spins or orbitals brings, so the crystal may be unstable against one.", "The values with spin–orbit coupling rest on a further run, with no atom moved and the spins started along c. All the others leave it out.", "The hull is built from a list of measured and predicted phases of these elements, in the same method. Most of those were relaxed by a learned potential and then loosely by DFT, which in a few left the potential's cell as it was.", "In our tests the cohesive energies of 22 transition metals missed by 0.4 eV per atom on average, and a compound carries its elements' errors in proportion.", "The states at the Fermi level are averaged over about 0.1 eV.", "A label such as V1 counts that element's sites, in the structure's order.", "The formation energy is relative to ω-Zr (lower in r²SCAN than its usual form), bcc V and bcc W.", "Our list of phases has no other structure of this formula, so none was compared.", "r²SCAN can give a metal moments that are too large, or that the real one lacks, and can choose the wrong order."], "caution": "Some of these results are doubtful; see the notes after them.", "values": {"formation_energy_eV_per_atom": 0.041, "energy_above_hull_meV_per_atom": 61, "cohesive_energy_eV_per_atom": 4.9, "band_gap_eV": 0.0, "states_at_fermi_level_per_eV_per_atom": 1.15, "unenhanced_sommerfeld_coefficient_mJ_per_K2_per_mol_of_atoms": 2.7, "density_g_per_cm3": 7.16, "volume_Å3_per_atom": 14.33, "magnetic_order": "antiferromagnetic", "kind_of_order_is_decided_in_this_method": true, "net_moment_μB_per_formula_unit": 0.0, "formation_energy_with_spin_orbit_eV_per_atom": 0.043, "band_gap_with_spin_orbit_eV": 0.0, "states_at_fermi_level_with_spin_orbit_per_eV_per_atom": 1.15, "dimensions_of_bonding": 3, "is_polar": false, "nearest_neighbours_Å": {"V–V": 2.52, "V–W": 2.67, "Zr–V": 2.67}, "neighbours": {"Zr": "12 V (4 at 2.67, 4 at 2.75 and 4 at 3.12 Å) and 2 W at 3.08 Å", "V1": "14 V (8 at 2.52 to 2.67 and 6 at 2.99 to 3.08 Å)", "V2 and V4": "14 V at 2.56 to 3.08 Å", "V3": "2 Zr at 2.67 Å, 2 W at 2.67 Å and 10 V (4 at 2.72, 2 at 3.08 and 4 at 3.13 Å)", "V5": "12 V at 2.56 to 3.08 Å, 1 Zr at 3.12 Å and 1 W at 3.13 Å", "V6": "12 V at 2.52 to 3.18 Å, 1 W at 2.69 Å and 1 Zr at 2.75 Å", "W": "12 V (4 at 2.67, 4 at 2.69 and 4 at 3.13 Å) and 2 Zr at 3.08 Å"}, "lowest_mixture_of_other_formulas": [{"formula": "V13W", "space_group": "P2/m", "share_of_atoms": 0.875, "formation_energy_eV_per_atom": -0.022, "structure_is_from": "our own calculations"}, {"formula": "V", "share_of_atoms": 0.062}, {"formula": "Zr", "share_of_atoms": 0.062}], "energy_above_that_mixture_meV_per_atom": 61}, "structure": {"cell": {"a": 6.15, "b": 8.709, "c": 8.563}, "sites": [["Zr", "2a", 0, 0, 0], ["V", "2c", 0.5, 0, 0.5], ["V", "2d", 0, 0, 0.5], ["V", "4e", 0.25, 0.25, 0], ["V", "4f", 0.25, 0.25, 0.5], ["V", "8n", 0, 0.2494, 0.2614], ["V", "8o", 0.2584, 0, 0.2618], ["W", "2b", 0.5, 0, 0]], "relaxed_in": "r²SCAN", "before_relaxation": {"source": "a guess, made by putting other elements into a known structure and scaling its cell", "space_group": "Cmmm", "cell": {"a": 6.117, "b": 8.617, "c": 8.587}, "sites": [["Zr", "2a", 0, 0, 0], ["V", "2c", 0.5, 0, 0.5], ["V", "2d", 0, 0, 0.5], ["V", "4e", 0.25, 0.25, 0], ["V", "4f", 0.25, 0.25, 0.5], ["V", "8n", 0, 0.2469, 0.2536], ["V", "8o", 0.2537, 0, 0.2589], ["W", "2b", 0.5, 0, 0]]}}, "notes_on_the_results": {"notes": ["In its magnetic order, a distortion strains the crystal by up to 2.0% and shifts atoms by up to 0.02 Å, which is averaged out in the structure that is given."]}, "run_times": {"relaxation_and_ground_state": ["The learned potential PET-OMat, first guess at the structure, which DFT may not use (16 atoms): 8 s on 4 vCPUs (Intel Xeon).", "r²SCAN single point, 3 runs (16 atoms): from 9 s (144 k-points, light settings) to 54 s (48 k-points, spin-polarised) on 4 vCPUs (Intel Xeon), summing to 87 s.", "r²SCAN single point, 22 runs (spin-polarised): from 7 s (16 atoms, 144 k-points, light settings) to 2.4 min (32 atoms, 512 k-points) on 16 vCPUs, summing to 13 min.", "r²SCAN relaxation, 3 runs (spin-polarised): from 75 s (16 atoms, 180 k-points, 6 steps) to 2.5 min (16 atoms, 180 k-points, 10 steps) on 16 vCPUs (Intel Xeon), summing to 6.1 min.", "r²SCAN single point with band energies (32 atoms, 512 k-points, bands at 139 k-points, spin-polarised): 2.6 min on 16 vCPUs (AMD EPYC).", "r²SCAN single point with density of states (32 atoms, 48 k-points, 384-point k-mesh for the density of states, spin-polarised): 90 s on 16 vCPUs (AMD EPYC).", "r²SCAN+SOC single point with density of states (32 atoms, 48 k-points, 384-point k-mesh for the density of states): 6.4 min on 16 vCPUs (Intel Xeon).", "Together these used 7.9 vCPU-hours."]}}